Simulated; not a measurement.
{"property": "local vibrational modes of a defect", "host": "bulk 2H-MoS₂", "formula": "MoS2", "defect": "F on a site of S paired with N on a site of S", "symbol": "F_S–N_S", "charge": "-1", "space_group_of_the_host": "P6_3/mmc", "series": ["Local modes of N on a site of S paired with another defect, in bulk 2H-MoS₂", "Local modes of F_S–N_S in bulk 2H-MoS₂, by charge", "Local modes of F_S–N_S(-1) across hosts"], "method": "Every value is calculated by DFT, and not measured, in the plane-wave PAW program VASP 6.6.1, and is in the meta-GGA r²SCAN unless it's under another method's name. The cell has 72 sites, on the measured lattice (Physical Review B 65, 0921051, 2002), with one mean-value k-point, a cutoff of 500 eV and the PAW files F_GW_new, Mo_sv_GW, N_GW_new and S_GW. Its charge has a uniform background, and its forces no correction for that. Each run began with a rough one in PBEsol, from neutral atoms, whose mismatch in charge can set off a BRMIX warning there. The form and spin that it starts from were the lowest at this charge in HSE06, in a search of many sites, shapes and spins in our DFT code, on an earlier build, in which this charge is stable for some Fermi levels. That leaves out states whose carrier spreads into the host's bands. Such a search misses a lower form in about 4% of cases. r²SCAN relaxed that start, and moved each light atom (N#2 and F#1) by ±0.02 Å along three axes. The other force constants began as the perfect supercell's in r²SCAN, with guessed springs for new bonds. Those that a local mode needs were then calculated, by further moves along it, until at least 95% of it lay along calculated moves. That analysis is by our own code. To compare methods, the screened hybrid HSE06 and the GGAs PBEsol and RPBE were each set to relax the defect in that cell, and to move it there along the highest of those modes, up to three (only the highest of a degenerate set), allowing for a small change in their shape. All keep that one lattice. Each method's own would change its values. There is no dispersion term, spin–orbit coupling, temperature or zero-point expansion of the lattice.", "lab_check": "For modes of heavier atoms, r²SCAN passed a check against 45 measured lines in semiconductors, with none in an oxide. It found no mode for one. Its harmonic values of the rest were 2.0% off on average and 9% at worst, and its changes between defects in one host were 8% off, with the right sign in 269 of the 270 that were over 3%. HSE06 was about 2% off, and PBEsol and RPBE 3 to 4% too low. Over both H and heavier atoms, 45 isotope shifts were 4.6% off. Most of the measured lines were read in abstracts, reviews and tables, and no mode in a gap of the host's bands was among them.", "known_error": "In 95 defects in oxides, nitrides and other crystals with wide gaps, a cell of about twice this size changed local modes by 0.5% on average and 2.6% at most, but for one that relaxed otherwise. A 2×2×2 k-mesh changed those of about 120 defects by 0.2% on average and 3% at most. Harder PAW files at 950 eV changed 115 defects' modes by 0.5% on average and 7% at most. Moving every atom changed three defects' by at most 0.2%. A mode near a band's edge can count as local in one cell and not in another, and one can be missed if it's weakly localised, above all in a gap, or if it lies mostly on a displaced neighbour. Under 1,000 cm⁻¹ HSE06's values, which come from its forces, are now and then rough. ", "definitions": "A local mode here lies outside the perfect crystal's phonon bands (over 1% above their top, or in a gap and 2.5% clear of them), and has at least 30% of its kinetic energy on the light atoms and their neighbours. The defect's other atoms may have modes of their own, which are given apart, and only where they were calculated and lie over 2% above the bands. The point group is that of the atoms within about 3 Å of the defect, to 0.05 Å. Modes that it makes degenerate are given as one, at their mean, since the cell's shape and its k-points can split them, and can lower the point group too. Wavenumbers are harmonic unless they're called anharmonic, and are for each element's commonest isotope. Whether a mode shows in infrared absorption or Raman scattering isn't calculated. A light atom's force constants and own wavenumbers are with every other atom held, along its three principal axes, and aren't lines of a spectrum. Its quartiles are those of the wavenumbers among which its kinetic energy along that axis is shared once all atoms move. Inside the host's bands these are rough, since they rest mostly on the perfect crystal's force constants, and are no sharp lines. A small v is a vacancy.", "structure_in_r²SCAN": {"shape": "One F lies 0.33 Å from a 3-fold site of S, with 3 Mo at 2.19 to 2.73 Å and 1 N at 2.49 Å. One N lies 0.66 Å from a 3-fold site of S, with 3 Mo at 1.96 to 1.99 Å and 1 F at 2.49 Å. Those two atoms are 2.49 Å apart.", "point_group": "Cs", "atoms_Å": {"F#1": "0.000 0.000 0.000", "N#2": "-0.309 0.176 2.468", "Mo#3": "-1.863 1.069 1.680", "Mo#4": "-0.270 -1.561 1.514", "Mo#5": "1.221 1.006 1.512"}, "largest_force_left_eV/Å": 0.006}, "electrons_in_r²SCAN": {"net_spin_μB": 1, "moments_in_the_atoms'_spheres_μB": {"Mo#3": 0.55, "Mo#4": 0.08, "Mo#5": 0.08}, "least_gap_within_one_spin_at_the_k_point_eV": 0.49, "energies_of_other_net_spins_above_it_unrelaxed_eV": {"3 μB": 1.19}}, "top_of_the_host's_phonon_bands_in_r²SCAN": "476 cm⁻¹, from the force constants of a perfect cell of 120 sites. Those lack the long-range field of the longest longitudinal optical waves, which may lie higher, or in a gap. Without that field a gap among the optical bands can also close, and a mode in it then isn't listed.", "local_modes": [{"r²SCAN_wavenumber_cm⁻¹": 595, "degeneracy": 1, "lies": "25% above the host's phonon bands", "shares_of_its_kinetic_energy": {"N#2": 0.92, "Mo#5": 0.03}, "moves_for_a_longest_of_1": {"F#1": "-0.02 -0.03 -0.05", "N#2": "-0.83 -0.55 0.11", "Mo#4": "0.04 0.04 0.01", "Mo#5": "0.05 0.04 -0.02"}, "changes_of_bonds_with_those_moves": {"N#2–Mo#3": -0.38, "N#2–Mo#4": -0.44, "N#2–Mo#5": 0.99, "F#1–N#2": 0.22}, "direction_of_N#2's_move": "83° from the c axis", "isotopes_in_r²SCAN": [{"change": "¹⁵N in place of ¹⁴N at N#2", "wavenumber_cm⁻¹": 576, "shift_cm⁻¹": -18.5}], "by_method_cm⁻¹": {"r²SCAN": 595, "HSE06": 596, "PBEsol": 592, "RPBE": 583}, "methods'_range_as_%_of_their_mean": 2.3}, {"r²SCAN_wavenumber_cm⁻¹": 592, "degeneracy": 1, "lies": "24% above the host's phonon bands", "shares_of_its_kinetic_energy": {"N#2": 0.92, "Mo#4": 0.03}, "moves_for_a_longest_of_1": {"F#1": "0.01 0.02 -0.10", "N#2": "-0.50 0.82 0.27", "Mo#4": "0.02 -0.06 -0.02"}, "changes_of_bonds_with_those_moves": {"N#2–Mo#3": -0.7, "N#2–Mo#4": 0.92, "N#2–Mo#5": 0.19, "F#1–Mo#4": 0.11, "F#1–N#2": 0.49}, "direction_of_N#2's_move": "74° from the c axis", "isotopes_in_r²SCAN": [{"change": "¹⁵N in place of ¹⁴N at N#2", "wavenumber_cm⁻¹": 573, "shift_cm⁻¹": -18.4}], "by_method_cm⁻¹": {"r²SCAN": 592, "HSE06": 589, "PBEsol": 597, "RPBE": 580}, "methods'_range_as_%_of_their_mean": 2.9}, {"r²SCAN_wavenumber_cm⁻¹": 567, "degeneracy": 1, "lies": "19% above the host's phonon bands", "shares_of_its_kinetic_energy": {"N#2": 0.81, "F#1": 0.09, "Mo#3": 0.05, "Mo#5": 0.02}, "moves_for_a_longest_of_1": {"F#1": "0.01 0.00 -0.28", "N#2": "0.27 -0.19 0.94", "Mo#3": "-0.07 0.04 -0.05", "Mo#4": "-0.01 -0.05 -0.03", "Mo#5": "0.04 0.03 -0.03"}, "changes_of_bonds_with_those_moves": {"N#2–Mo#3": 0.78, "N#2–Mo#4": 0.34, "N#2–Mo#5": 0.38, "F#1–Mo#5": 0.21, "F#1–Mo#4": 0.2, "F#1–N#2": 1.16, "F#1–Mo#3": 0.21}, "direction_of_N#2's_move": "19° from the c axis", "isotopes_in_r²SCAN": [{"change": "¹⁵N in place of ¹⁴N at N#2", "wavenumber_cm⁻¹": 551, "shift_cm⁻¹": -15.4}], "by_method_cm⁻¹": {"r²SCAN": 567, "HSE06": 572, "PBEsol": 555, "RPBE": 543}, "methods'_range_as_%_of_their_mean": 5.3}, {"r²SCAN_wavenumber_cm⁻¹": 264, "degeneracy": 1, "lies": "in the gap between the host's phonon bands, from 241 to 287 cm⁻¹", "shares_of_its_kinetic_energy": {"F#1": 0.21, "Mo#4": 0.18, "Mo#5": 0.17, "Mo#3": 0.13, "N#2": 0.03}, "moves_for_a_longest_of_1": {"F#1": "0.85 -0.52 -0.05", "N#2": "0.02 0.00 0.44", "Mo#3": "0.30 -0.17 -0.02", "Mo#4": "-0.06 0.40 0.00", "Mo#5": "-0.37 -0.14 0.00"}, "changes_of_bonds_with_those_moves": {"N#2–Mo#3": -0.12, "N#2–Mo#4": -0.14, "N#2–Mo#5": -0.15, "F#1–Mo#5": -0.47, "F#1–Mo#4": -0.51, "F#1–N#2": 0.63, "F#1–Mo#3": 0.54}, "direction_of_F#1's_move": "87° from the c axis", "isotopes_in_r²SCAN": [{"change": "¹⁵N in place of ¹⁴N at N#2", "wavenumber_cm⁻¹": 264, "shift_cm⁻¹": -0.3}]}, {"r²SCAN_wavenumber_cm⁻¹": 255, "degeneracy": 1, "lies": "in the gap between the host's phonon bands, from 241 to 287 cm⁻¹", "shares_of_its_kinetic_energy": {"F#1": 0.66, "Mo#5": 0.07, "Mo#4": 0.06}, "moves_for_a_longest_of_1": {"F#1": "0.50 0.87 -0.01", "N#2": "-0.09 -0.16 0.01", "Mo#4": "0.01 -0.13 0.01", "Mo#5": "-0.12 -0.06 -0.01"}, "changes_of_bonds_with_those_moves": {"F#1–Mo#5": -0.77, "F#1–Mo#4": 0.78}, "direction_of_F#1's_move": "90° from the c axis"}], "light_atoms_in_r²SCAN": [{"atom": "N#2", "neighbours_Å": {"Mo#3": 1.959, "Mo#4": 1.982, "Mo#5": 1.986}, "principal_axes": [{"axis": "0.97 0.21 -0.11", "force_constant_eV/Å²": 17.1, "own_wavenumber_cm⁻¹": 576, "quartiles_cm⁻¹": [590, 590, 590]}, {"axis": "-0.19 0.97 0.12", "force_constant_eV/Å²": 16.9, "own_wavenumber_cm⁻¹": 573, "quartiles_cm⁻¹": [590, 590, 590]}, {"axis": "0.14 -0.09 0.99", "force_constant_eV/Å²": 14.1, "own_wavenumber_cm⁻¹": 522, "quartiles_cm⁻¹": [570, 570, 570]}]}, {"atom": "F#1", "neighbours_Å": {"Mo#5": 2.188, "Mo#4": 2.191, "N#2": 2.494, "Mo#3": 2.727}, "principal_axes": [{"axis": "0.09 -0.05 0.99", "force_constant_eV/Å²": 10.5, "own_wavenumber_cm⁻¹": 387, "quartiles_cm⁻¹": [340, 390, 400]}, {"axis": "0.48 0.88 0.00", "force_constant_eV/Å²": 4.32, "own_wavenumber_cm⁻¹": 249, "quartiles_cm⁻¹": [260, 260, 260]}, {"axis": "0.87 -0.48 -0.10", "force_constant_eV/Å²": 3.58, "own_wavenumber_cm⁻¹": 226, "quartiles_cm⁻¹": [200, 220, 260]}]}], "bonds_by_method_Å": {"mean from N#2 to Mo#3, Mo#4 and Mo#5": {"r²SCAN": 1.975, "HSE06": 1.968, "PBEsol": 1.97, "RPBE": 1.984}, "mean from F#1 to Mo#5 and Mo#4": {"r²SCAN": 2.19, "HSE06": 2.177, "PBEsol": 2.183, "RPBE": 2.22}}, "host_crystal": {"primitive_cell_Å": ["3.1690 0.0000 0.0000", "-1.5845 2.7444 0.0000", "0.0000 0.0000 12.3240"], "supercell_matrices": {"72 sites": [[2, 4, 0], [2, -2, 0], [-1, 0, -1]]}}, "run_times": ["r²SCAN relaxation, force constants and local modes, in VASP, in the small cell (72 atoms): 3,961 s on 32 vCPUs (Intel Xeon).", "HSE06 relaxation and displacements, in VASP, in the small cell (72 atoms): 20,721 s on 32 vCPUs (AMD EPYC).", "PBEsol relaxation and displacements, in VASP, in the small cell (72 atoms): 1,659 s on 16 vCPUs (AMD EPYC).", "RPBE relaxation and displacements, in VASP, in the small cell (72 atoms): 2,466 s on 16 vCPUs (AMD EPYC).", "r²SCAN single point at another spin, in VASP, in the small cell (72 atoms): 328 s on 16 vCPUs (Intel Xeon)."]}